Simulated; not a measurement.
{"material": "amorphous W₄₀Pb₃₆Te₂₄ oxide", "nominal_atomic_percent": {"O": 67.11, "Pb": 11.84, "Te": 7.89, "W": 13.16}, "how_its_cells_were_made": "The learned potential PET-MAD-S 1.6 cooled 6 melts of about 101 atoms (starting temperature 3800 to 4400 K) at 84 to 97 K/ps, with its pressure corrected to DFT's, to 45% of their starting temperature, and then to 300 K in a few ps. VASP, in r²SCAN+rVV10 without spin, then relaxed each glass's atoms and volume at 0 K. Springs kept the hot anions from pairing. So fast a quench leaves more disorder than a real glass has, and the composition may really crystallise or unmix.", "cells": 6, "density": {"method": "The volume that VASP's r²SCAN+rVV10 gave after the learned potential's quench.", "known_error": "It was 4% from the measured density (root mean square) in 45 oxide glasses and dense films.", "g_per_cm3": 7.09}, "thermal_conductivity": {"method": "Calculated by the harmonic theory of Allen and Feldman, in r²SCAN+rVV10 without spin, by our plane-wave PAW DFT code. That relaxed each cell's atoms again at its volume, to 0.003 eV/Å, and found its force constants by perturbation theory, at 500 eV and Γ. They were interpolated to 4×4×4 wavevectors, with the long-ranged forces of the Born charges. A mode's diffusivity sums its couplings to the others by the heat flux, and we gave that sum's delta function a Gaussian's standard deviation of 0.86 to 0.9 meV, which is four spacings of the lower half of the modes. The modes have Bose–Einstein statistics, and the structure is frozen at every temperature. Anharmonicity, the long free paths of sound waves, any electrons' heat and a film's interfaces are left out.", "known_error": "It usually reads low, and it failed its check on films. For about 55 bulk oxide glasses at room temperature, it gave a median 0.8 of the measured value, and 0.65 to 1.1 for eight in ten. About a quarter of those were measured as diffusivities, which we multiplied by our own heat capacities. For 19 oxide and nitride films the median was 0.8 too, but that range was 0.5 to 1.6, and it predicted the changes between one laboratory's films no better than assuming none. In–Zn and In–Ga–Zn oxides read 0.45 to 0.75, and no oxide of Hf or Zr could be checked. Other temperatures are nearly unchecked, and the cold values can be much lower still, as Si₃N₄'s was at 100 K.", "numerical_tests": "In tests on three to fourteen oxide cells each, other k-points, a higher cutoff or HSE06 moved the value at 300 K by under 2%. Twice the atoms moved Al₂O₃'s by 2%, and SiO₂'s by −1 ± 8%. VASP's force constants, with our own sum, agreed within 3% in two cells.", "cautions": ["Some of these results are doubtful; see the notes after them."], "at_300_k_w_per_m_k": 0.398, "its_standard_error_over_the_cells": 0.009, "by_cell_at_300_k_w_per_m_k": {"1": 0.409, "2": 0.38, "3": 0.412, "4": 0.43, "5": 0.373, "6": 0.382}, "thermal_diffusivity_at_300_k_mm2_per_s": 0.202, "by_temperature_w_per_m_k": {"100 K": 0.25, "150 K": 0.307, "200 K": 0.347, "250 K": 0.376, "300 K": 0.398, "400 K": 0.427, "500 K": 0.445, "600 K": 0.456}, "notes_on_the_results": {"cautions": ["In cell 1, some interpolated modes away from Γ are imaginary, and are left out."]}}, "minimum_thermal_conductivity": {"method": "Cahill and Pohl's formula, for comparison, with the speeds of sound from Voigt's averages of VASP's r²SCAN+rVV10 elastic constants. For those a learned potential proposed how the ions follow a strain.", "known_error": "For about 75 oxides and nitrides, the value at 300 K was a median 1.0 times the measured one, and 0.7 to 1.6 for eight in ten. Such cells' Young's moduli average about a fifth under the measured ones, so the speeds are probably a tenth low.", "longitudinal_and_transverse_speeds_km_per_s": [2.74, 1.42], "at_300_k_w_per_m_k": 0.47, "at_high_temperature_w_per_m_k": 0.48}, "thermodynamics": {"method": "Our harmonic sums over the same r²SCAN+rVV10 modes of our DFT code, at constant volume.", "known_error": "They weren't checked against measurements. They leave out anharmonicity, expansion, the glass transition and the configurational entropy.", "heat_capacity_j_per_g_k": {"100 K": 0.15, "150 K": 0.198, "200 K": 0.232, "250 K": 0.258, "300 K": 0.277, "400 K": 0.304, "500 K": 0.32, "600 K": 0.33}, "vibrational_entropy_at_300_k_j_per_k_and_mole_of_atoms": 26.3, "zero_point_energy_mev_per_atom": 63.0}, "vibrations": {"method": "Our sums over the same harmonic r²SCAN+rVV10 modes and Allen–Feldman diffusivities of our DFT code, with the cells pooled. A participation ratio is 1 where all atoms share a mode's energy equally.", "known_error": "They weren't checked against measurements. In four cells of various glasses, VASP's wavenumbers agreed within about 5 cm⁻¹ (root mean square). So small a cell describes the lowest band poorly, and overstates a localised mode's participation ratio.", "columns": ["per cent of the modes", "their mean diffusivity in mm²/s", "per cent of the conductivity at 300 K", "their mean participation ratio at Γ", "per cent of the infrared intensity at Γ, by the Born charges of every cell"], "by_wavenumber_per_cm": {"0 to 50": [8.1, 0.374, 19.4, 0.22, 0.5], "50 to 100": [14.0, 0.236, 20.8, 0.25, 3.1], "100 to 150": [10.3, 0.189, 12.1, 0.34, 3.2], "150 to 200": [8.2, 0.188, 9.3, 0.36, 2.5], "200 to 250": [7.2, 0.17, 7.0, 0.32, 3.4], "250 to 300": [6.4, 0.177, 6.3, 0.3, 5.6], "300 to 350": [7.8, 0.187, 7.6, 0.29, 6.8], "350 to 400": [7.2, 0.161, 5.7, 0.25, 4.8], "400 to 450": [4.0, 0.117, 2.2, 0.14, 4.0], "450 to 500": [2.4, 0.063, 0.6, 0.07, 2.9], "500 to 550": [1.5, 0.041, 0.2, 0.04, 2.5], "550 to 600": [1.3, 0.104, 0.5, 0.06, 5.3], "600 to 650": [2.6, 0.149, 1.2, 0.08, 9.8], "650 to 700": [3.2, 0.178, 1.6, 0.11, 11.8], "700 to 750": [3.3, 0.173, 1.4, 0.13, 9.2], "750 to 800": [3.1, 0.21, 1.5, 0.14, 9.4], "800 to 850": [3.2, 0.248, 1.6, 0.15, 9.0], "850 to 900": [1.9, 0.222, 0.8, 0.11, 3.4], "900 to 950": [2.7, 0.033, 0.1, 0.06, 1.8], "950 to 1000": [1.5, 0.031, 0.1, 0.04, 0.9]}}, "dielectric_response": {"method": "Perturbation theory in r²SCAN+rVV10 by our DFT code, on a shifted 2×2×2 mesh, with the ions' part from the harmonic modes at Γ. One soft mode can dominate that part in a cell, so these are medians over every cell.", "known_error": "These weren't themselves checked against measurements. In 356 oxide cells both constants were a median 2% above those of a method in VASP, whose static constant erred by about 25% against measured oxides. That one was 1.6 to 1.8 times too high for five of nine films with much La or Zr, and only 0.4 to 0.6 of the four highest measured constants, those of Nb₂O₅, SrTa₂O₆, LaLuO₃ and a bismuth borate.", "electronic_dielectric_constant": 4.27, "static_dielectric_constant": 21.1, "mean_born_charges_e": {"O": -2.13, "Pb": 3.45, "Te": 4.13, "W": 5.27}}, "run_times": ["r²SCAN+rVV10 relaxation, perturbation theory with a field and Allen–Feldman sums in our DFT code, 6 runs (100 to 104 atoms): 699 to 934 s each on 16 vCPUs (AMD EPYC)."]}